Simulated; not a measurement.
{"formula": "Ir3Bi2S2", "space_group": "C2/m", "property": "electric field gradients and quadrupole couplings", "method": {"name": "r²SCAN", "program": "dft", "known_error": "These runs use's own PAW data, which differ from the ground state's."}, "notes": ["Spin–orbit coupling is left out, which can move the gradients at and beside Ir and Bi. In our tests it moved some heavy elements' by next to nothing, and Bi's in Bi₂Se₃ by over half."], "caution": "Some of these results are doubtful; see the notes after them.", "structure": {"cell": {"a": 11.371, "b": 8.464, "c": 8.171, "beta": 131.71}, "sites": [["Ir", "4e", 0.25, 0.25, 0], ["Ir", "4g", 0, 0.2469, 0], ["Ir", "4i", 0.2222, 0, 0.2019], ["Bi", "4i", 0.0051, 0, 0.7482], ["Bi", "4i", 0.5085, 0, 0.7678], ["S", "8j", 0.23, 0.2377, 0.6985]], "relaxed_in": "r²SCAN", "starting_structure": "a guess, made by putting other elements into another crystal's structure, and relaxing or resizing it with learned potentials"}, "values": {"sites": {"Ir1": {"Vzz_1e21_V_per_m2": -14.0, "asymmetry": 0.52, "isotope": "191Ir", "quadrupole_coupling_size_MHz": 277, "highest_NQR_line_MHz": 145}, "Ir2": {"Vzz_1e21_V_per_m2": -7.66, "asymmetry": 0.81, "isotope": "191Ir", "quadrupole_coupling_size_MHz": 151, "highest_NQR_line_MHz": 83.4}, "Ir3": {"Vzz_1e21_V_per_m2": -3.59, "asymmetry": 0.96, "isotope": "191Ir", "quadrupole_coupling_size_MHz": 70.9, "highest_NQR_line_MHz": 40.5}, "Bi1": {"Vzz_1e21_V_per_m2": -33.4, "asymmetry": 0.7, "Vzz_axis": "at 28° to its shortest bond (to Ir)", "isotope": "209Bi", "quadrupole_coupling_size_MHz": 340, "highest_NQR_line_MHz": 54.4}, "Bi2": {"Vzz_1e21_V_per_m2": 6.45, "asymmetry": 0.66, "Vzz_axis": "at 41° to its shortest bond (to Ir)", "isotope": "209Bi", "quadrupole_coupling_size_MHz": 65.8, "highest_NQR_line_MHz": 10.6}, "S": {"Vzz_1e21_V_per_m2": 4.0, "asymmetry": 0.96, "isotope": "33S", "quadrupole_coupling_size_MHz": 6.71, "highest_NQR_line_MHz": 3.83}}}, "ground_state": {"method": "r²SCAN", "program": "dft", "energy_above_hull_meV_per_atom": 126, "magnetic_order": "none"}, "notes_on_the_results": {"notes": ["The gradients are for atoms at rest. Vzz is the tensor's principal value of largest size. A coupling is the size of eQVzz/h, for the isotope's tabulated quadrupole moment Q (Stone, IAEA, INDC(NDS)-0833, 2021, and for Bi arXiv:2503.19488). A site's number counts its element's sites in the structure's order.", "At Bi2, a coarser mesh of k-points changes the gradient by 15%.", "By Löwdin's projections in the DFT code, Bi1's p orbital along the axis of Vzz holds 1.01 electrons, and the two across it 0.91 each on average; Bi2's p orbital along the axis of Vzz holds 0.95 electrons, and the two across it 0.97 each on average. These counts move charge from anions to cations, so they compare only between sites with like neighbours, and to about 0.03 electron. In our tests an imbalance of under 0.2 electron followed the gradient poorly.", "The gradient at Ir1, Ir2 and Ir3 is less sure than the known error says.", "At Ir1, Ir2, Ir3 and S, a coarser mesh of k-points may change the gradient by up to a quarter, or by 0.04 × 10²¹ V/m² where it is small.", "Where the asymmetry is near 1, Vzz's sign and axis say little."]}, "run_times": {"this_property": ["r²SCAN single point with electric field gradients (14 atoms, 648 k-points): 33 s on 16 vCPUs (Intel Xeon).", "r²SCAN single point with electric field gradients on a coarser k-mesh as a check (14 atoms, 288 k-points): 55 s on 4 vCPUs (Intel Xeon).", "r²SCAN single point (14 atoms, 294 k-points): 24 s on 16 vCPUs (Intel Xeon).", "Together these used 19 vCPU-minutes."]}}